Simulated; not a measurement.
{"formula": "CaMnO3", "space_group": "Pnma", "property": "Bader charges", "method": {"name": "r²SCAN+U (U = 1.7 eV on Mn), with Bader's analysis of the density", "program": "our DFT code", "known_error": "In our tests on over 100 crystals, our DFT code's and VASP's mean charges of an element differed by 0.01 e in the median, and by about 0.3 e at most, in perchlorates, where our DFT code's match a calculation with all the electrons."}, "notes": ["A Bader charge is not an oxidation state: in a salt it's usually smaller, and in an alloy it also counts how the atoms share the space.", "Our own script averages the atoms' charges, and gives any maximum of the density on a bond between two like atoms of a non-metal or metalloid to those atoms.", "The remaining notes are on the crystal's structure and ground state.", "In our tests on oxides, the gap in r²SCAN with a U missed measured ones by 0.5 eV on average, and was about as often too wide as too narrow.", "r²SCAN+U can choose the wrong magnetic order, or give one to a crystal that really has none."], "structure": {"cell": {"a": 5.282, "b": 7.432, "c": 5.248}, "sites": [["Ca", "4c", 0.0385, 0.25, 0.4927], ["Mn", "4a", 0, 0, 0], ["O", "4c", 0.4876, 0.25, 0.5697], ["O", "8d", 0.2121, 0.5362, 0.7111]], "relaxed_in": "r²SCAN+U (U = 1.7 eV on Mn)", "starting_structure": "a calculated one from the Materials Project"}, "values": {"mean_charges_e": {"Ca": 1.6, "Mn": 2.02, "O": -1.21}, "mean_basin_volumes_Å3": {"Ca": 10.8, "Mn": 6.5, "O": 11.4}}, "ground_state": {"method": "r²SCAN+U", "program": "our DFT code", "energy_above_hull_meV_per_atom": 12, "magnetic_order": "antiferromagnetic"}, "run_times": {"this_property": ["Our DFT code, r²SCAN+U single point with Bader charges (20 atoms, 192 k-points, spin-polarised): 27 s on 16 vCPUs (AMD EPYC)."]}}